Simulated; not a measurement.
{"material": "amorphous Ba₀.₉Ta₀.₁O₁.₁₅ on monolayer MoTe₂", "family": "amorphous insulators on monolayer channels", "design": {"channel": "MoTe2", "host": "Ba", "guest": "Ta", "share": 0.1, "nitrogen": 0}, "what": "one periodic stack of amorphous Ba₀.₉Ta₀.₁O₁.₁₅ and monolayer MoTe₂, with two interfaces", "formula": "Ba51Mo12Ta6H8O70Te24", "method": "A stack is periodic, with one perfect trigonal prismatic sheet of 12 formula units between the two faces of a film of the insulator. The film was melted and quenched alone by the learned potential PET-MAD, with every mass set to 25 u, and four hydrogens on each face, which extra anions balance (two H₂O in an oxide). Restraints kept it within 21 Å, the anions apart, and each hydrogen on an anion near its face. That potential, with D3's dispersion, laid the sheet on the film and set the stack's height. Then r²SCAN+rVV10 relaxed its atoms for up to about eight steps at Γ, and r²SCAN at one other k-point lined up the sheet and the film's middle by the potentials at their atoms. The insulator's edges are medians over 6 cells of the glass alone, which PET-MAD quenched and r²SCAN relaxed. They are from PBE0 with 1/ε∞ of exact exchange, in one snapshot of PET-MAD's zero-point and 300 K vibrations. The sheet is cut from the 2H crystal, as r²SCAN+rVV10 relaxes that. Its edges are the free sheet's in HSE06, each moved as spin–orbit coupling moves r²SCAN's. The code is our DFT code, but for the crystal, the spin–orbit shifts and the glass's ε∞, which are VASP's.", "check_against_measurements": {"summary": "This method failed its check, against 20 barriers for holes by photoemission on MoS₂ and WS₂ of one or more layers. A change of insulator was 1.31 eV off (root mean square), where 0.5 was allowed and predicting no change gives 1.28. The values were 1.0 eV off, and the worst, one each of TiO₂ and ZnO, 2.5 eV. Three changes of channel on silica were 0.95 eV off, against 0.57. Six conduction edges by internal photoemission were from 0.4 eV too low to 1.4 eV too high. These figures are from before hydrogen was tethered to the anions in the melt. The channel's gap, which the barrier for electrons subtracts, is unchecked, as are the density, the permittivity and the bonds.", "properties": {}}, "caveats": ["The barriers rest on the dipoles of the film's faces, which the potential and the assumed amount of hydrogen set, and the standard errors leave that out. The potential feels no long-range field, and nothing keeps a film unpolarised. So a stack's barriers are for the film's middle, between faces whose own can differ by 2 eV. An insulator that is grown on a sheet may meet it quite differently, and its screening of the sheet's gap isn't included.", "A stack has a gap if r²SCAN gives it over 0.3 eV at its one k-point. The others are averaged in, and the mean is unsound if they are the majority.", "By our own rule, a cell is partly crystallised if its cations' strongest Bragg peak is over half a perfect crystal's. Glassy ones have 0.15 to 0.4 of it, and some lie between.", "The hybrid's gaps of these glasses can miss those of real films by about 2 eV either way. Silica's is 9.9 eV against a measured 8.9 (Afanas'ev and Stesmans, 2000).", "The quick quench leaves defects in some films, such as molecules of water, or silicon with under four anions."], "this_stack": {"electron_barrier_ev": 2.485, "hole_barrier_ev": 0.278, "r2scan_gap_at_one_k_point_ev": 0.326}, "mean_of_all_stacks": {"electron_barrier_ev": null, "hole_barrier_ev": null, "percent_with_a_gap": 18.75}, "partly_crystallised": false, "strongest_bragg_peak_of_the_cations": 0.316, "closest_pair_across_without_hydrogen": {"atoms": "Te–O", "angstrom": 2.33}, "hydrogens_on_no_anion": 0, "oxygens_with_two_or_more_hydrogens": 0, "quench_ps": 15.3, "structure_from_learned_potential": {"lattice_angstrom": [[12.271, 0.0, 0.0], [-6.135, 10.627, 0.0], [0.0, 0.0, 29.389]], "sites_fractional": [["Mo", 0.1862, 0.6722, 0.0563], ["Te", 0.8563, 0.342, 0.9974], ["Te", 0.8563, 0.3397, 0.1166], ["Mo", 0.3553, 0.0088, 0.0558], ["Te", 0.0214, 0.6746, 0.9953], ["Te", 0.0228, 0.6756, 0.1182], ["Mo", 0.1893, 0.1757, 0.0564], ["Te", 0.8543, 0.8414, 0.9963], ["Te", 0.8547, 0.8417, 0.1181], ["Mo", 0.3531, 0.5055, 0.0564], ["Te", 0.021, 0.1737, 0.9955], ["Te", 0.0216, 0.1734, 0.1179], ["Mo", 0.5257, 0.8444, 0.0563], ["Te", 0.188, 0.5065, 0.9952], ["Te", 0.1892, 0.5085, 0.118], ["Mo", 0.5202, 0.3412, 0.0562], ["Te", 0.1871, 0.0071, 0.9951], ["Te", 0.1879, 0.0082, 0.1166], ["Mo", 0.6901, 0.675, 0.0569], ["Te", 0.3543, 0.3406, 0.9947], ["Te", 0.3551, 0.3405, 0.1179], ["Mo", 0.8526, 0.0077, 0.057], ["Te", 0.522, 0.6742, 0.9957], ["Te", 0.5219, 0.6734, 0.1159], ["Mo", 0.6879, 0.1705, 0.0567], ["Te", 0.3555, 0.8401, 0.9954], ["Te", 0.3546, 0.8409, 0.1155], ["Mo", 0.8571, 0.5105, 0.0574], ["Te", 0.5229, 0.1745, 0.9949], ["Te", 0.5232, 0.1755, 0.1157], ["Mo", 0.0208, 0.84, 0.0568], ["Te", 0.6892, 0.507, 0.9968], ["Te", 0.6881, 0.5073, 0.1178], ["Mo", 0.025, 0.3416, 0.057], ["Te", 0.6893, 0.0074, 0.9943], ["Te", 0.688, 0.0079, 0.1194], ["O", 0.2395, 0.6246, 0.6772], ["Ba", 0.4793, 0.7929, 0.2214], ["Ta", 0.3404, 0.4, 0.7436], ["O", 0.9534, 0.2787, 0.4101], ["O", 0.8011, 0.2148, 0.5417], ["O", 0.4819, 0.4779, 0.7869], ["O", 0.6861, 0.837, 0.6944], ["Ba", 0.8482, 0.8198, 0.5008], ["Ba", 0.1215, 0.4182, 0.2507], ["Ba", 0.4592, 0.2948, 0.8371], ["O", 0.7933, 0.5986, 0.8052], ["Ba", 0.5759, 0.5339, 0.5523], ["Ba", 0.6737, 0.6418, 0.7421], ["O", 0.0886, 0.4765, 0.5032], ["O", 0.7738, 0.7241, 0.5819], ["Ba", 0.3151, 0.7, 0.3299], ["O", 0.1393, 0.0652, 0.6171], ["O", 0.2654, 0.4849, 0.7701], ["O", 0.0912, 0.6974, 0.5782], ["Ba", 0.1209, 0.2827, 0.8288], ["Ba", 0.9959, 0.2181, 0.5041], ["O", 0.7004, 0.0119, 0.8789], ["O", 0.9206, 0.4917, 0.8725], ["O", 0.0658, 0.0375, 0.3541], ["Ba", 0.9331, 0.5769, 0.3071], ["Ba", 0.382, 0.0364, 0.2192], ["Ba", 0.5767, 0.2832, 0.347], ["Ba", 0.2536, 0.9816, 0.3236], ["O", 0.3902, 0.0618, 0.8069], ["Ba", 0.2966, 0.3215, 0.6213], ["O", 0.1099, 0.9616, 0.493], ["O", 0.9517, 0.6561, 0.466], ["Ba", 0.7928, 0.9432, 0.8162], ["O", 0.393, 0.09, 0.3917], ["O", 0.1526, 0.7468, 0.8471], ["O", 0.0057, 0.3168, 0.6062], ["O", 0.9627, 0.5021, 0.2274], ["Ba", 0.6898, 0.0466, 0.7103], ["O", 0.8097, 0.7558, 0.3847], ["Ba", 0.205, 0.8214, 0.5091], ["O", 0.7993, 0.0102, 0.4707], ["Ba", 0.3021, 0.7358, 0.7554], ["Ba", 0.4297, 0.4081, 0.2667], ["O", 0.728, 0.8843, 0.2472], ["O", 0.5846, 0.1909, 0.7448], ["Ba", 0.4216, 0.5961, 0.8472], ["Ba", 0.2166, 0.8994, 0.6419], ["Ba", 0.5036, 0.6182, 0.4031], ["O", 0.8301, 0.4144, 0.3853], ["Ba", 0.9875, 0.7359, 0.7503], ["O", 0.2761, 0.2457, 0.7773], ["O", 0.7253, 0.5506, 0.2541], ["Ta", 0.1442, 0.0577, 0.5513], ["O", 0.2784, 0.0129, 0.5594], ["O", 0.3114, 0.3797, 0.4317], ["Ba", 0.0754, 0.5513, 0.4181], ["Ba", 0.315, 0.5272, 0.4908], ["O", 0.7798, 0.5301, 0.707], ["O", 0.0414, 0.4398, 0.3324], ["Ba", 0.0369, 0.8556, 0.4063], ["O", 0.5769, 0.8256, 0.3505], ["O", 0.4503, 0.9448, 0.7125], ["O", 0.2357, 0.1892, 0.8795], ["Ba", 0.8104, 0.6328, 0.8835], ["O", 0.3485, 0.5889, 0.2604], ["Ta", 0.4076, 0.0573, 0.7417], ["Ba", 0.782, 0.395, 0.78], ["O", 0.7052, 0.144, 0.3744], ["O", 0.6447, 0.2559, 0.8636], ["O", 0.1984, 0.309, 0.7006], ["Ba", 0.7228, 0.2184, 0.4561], ["O", 0.3901, 0.5644, 0.581], ["Ba", 0.8704, 0.9191, 0.6319], ["O", 0.3265, 0.6851, 0.4279], ["Ta", 0.0753, 0.5729, 0.844], ["Ba", 0.6577, 0.9581, 0.5357], ["O", 0.6079, 0.3385, 0.4845], ["Ba", 0.6486, 0.0345, 0.2927], ["O", 0.9039, 0.1688, 0.32], ["Ta", 0.8742, 0.2904, 0.3524], ["O", 0.5504, 0.4856, 0.3433], ["Ba", 0.7307, 0.5401, 0.4279], ["O", 0.1749, 0.5073, 0.8639], ["Ba", 0.4682, 0.9298, 0.4136], ["O", 0.4805, 0.2242, 0.2685], ["Ta", 0.8304, 0.2462, 0.6118], ["O", 0.9692, 0.015, 0.5507], ["Ba", 0.7037, 0.3161, 0.2235], ["O", 0.1958, 0.274, 0.2791], ["Ba", 0.1746, 0.5492, 0.5955], ["O", 0.9962, 0.8233, 0.6706], ["Ba", 0.5362, 0.1883, 0.555], ["O", 0.78, 0.3087, 0.3006], ["O", 0.3916, 0.8886, 0.2801], ["O", 0.7674, 0.3595, 0.6029], ["Ba", 0.812, 0.984, 0.3885], ["O", 0.834, 0.2698, 0.6773], ["O", 0.5155, 0.0058, 0.4933], ["O", 0.4895, 0.7959, 0.8115], ["O", 0.9878, 0.937, 0.7797], ["Ba", 0.0116, 0.0581, 0.2734], ["O", 0.9163, 0.8831, 0.878], ["Ba", 0.3651, 0.2178, 0.4565], ["Ba", 0.8372, 0.228, 0.8834], ["O", 0.6121, 0.643, 0.4765], ["Ba", 0.91, 0.497, 0.5281], ["O", 0.7222, 0.0678, 0.6191], ["O", 0.5964, 0.0716, 0.2115], ["O", 0.5596, 0.5109, 0.8903], ["O", 0.9025, 0.1903, 0.8053], ["O", 0.2223, 0.2243, 0.5327], ["Ba", 0.0614, 0.4068, 0.7097], ["Ba", 0.1468, 0.9634, 0.8373], ["O", 0.4571, 0.4803, 0.6937], ["Ba", 0.49, 0.9589, 0.8626], ["O", 0.0407, 0.5385, 0.7818], ["Ba", 0.8765, 0.6226, 0.6292], ["O", 0.4946, 0.3332, 0.5993], ["O", 0.1186, 0.9233, 0.2472], ["Ba", 0.4731, 0.687, 0.657], ["O", 0.3668, 0.1421, 0.6973], ["Ba", 0.6957, 0.7088, 0.3105], ["Ba", 0.6001, 0.33, 0.6725], ["Ba", 0.1252, 0.0688, 0.7159], ["O", 0.2263, 0.9137, 0.7417], ["Ba", 0.1518, 0.2739, 0.3669], ["O", 0.1277, 0.7497, 0.3551], ["H", 0.7579, 0.9098, 0.2166], ["H", 0.7602, 0.589, 0.2251], ["H", 0.9856, 0.5583, 0.2017], ["H", 0.0788, 0.8693, 0.2215], ["H", 0.9083, 0.9126, 0.9074], ["H", 0.2311, 0.1857, 0.9122], ["H", 0.6594, 0.3043, 0.8911], ["H", 0.5357, 0.4972, 0.9218]]}, "structure_after_r2scan": {"lattice_angstrom": [[12.271, 0.0, 0.0], [-6.135, 10.627, 0.0], [0.0, 0.0, 29.389]], "sites_fractional": [["Mo", 0.1719, 0.6634, 0.0564], ["Te", 0.8468, 0.3362, 1.0], ["Te", 0.8512, 0.3373, 0.1132], ["Mo", 0.3462, 0.0143, 0.0566], ["Te", 0.0151, 0.6731, 0.9933], ["Te", 0.0148, 0.6752, 0.119], ["Mo", 0.1736, 0.1652, 0.0551], ["Te", 0.8472, 0.8413, 0.9977], ["Te", 0.847, 0.8447, 0.1143], ["Mo", 0.3462, 0.5131, 0.056], ["Te", 0.0148, 0.1736, 0.9921], ["Te", 0.0125, 0.1711, 0.1179], ["Mo", 0.533, 0.8483, 0.059], ["Te", 0.1833, 0.5089, 0.9926], ["Te", 0.183, 0.5073, 0.1192], ["Mo", 0.5191, 0.3422, 0.0557], ["Te", 0.1813, 0.0046, 0.993], ["Te", 0.1782, 0.007, 0.118], ["Mo", 0.6766, 0.6666, 0.0563], ["Te", 0.3466, 0.3408, 0.9965], ["Te", 0.3449, 0.3387, 0.1148], ["Mo", 0.8453, 0.0173, 0.0542], ["Te", 0.5169, 0.6777, 0.995], ["Te", 0.5168, 0.6705, 0.1177], ["Mo", 0.6703, 0.1556, 0.0582], ["Te", 0.3528, 0.8409, 0.9995], ["Te", 0.3483, 0.8391, 0.1144], ["Mo", 0.8502, 0.5156, 0.0569], ["Te", 0.5151, 0.1722, 0.9947], ["Te", 0.5154, 0.1774, 0.1172], ["Mo", 0.0216, 0.84, 0.0559], ["Te", 0.6829, 0.5056, 0.995], ["Te", 0.6812, 0.5058, 0.1185], ["Mo", 0.0293, 0.3414, 0.0557], ["Te", 0.6799, 0.0065, 0.9911], ["Te", 0.6795, 0.0138, 0.1289], ["O", 0.2641, 0.6388, 0.6748], ["Ba", 0.4705, 0.7744, 0.2242], ["Ta", 0.3471, 0.4034, 0.7423], ["O", 0.9528, 0.2768, 0.4099], ["O", 0.8056, 0.2229, 0.5457], ["O", 0.4855, 0.4815, 0.7864], ["O", 0.6943, 0.8446, 0.697], ["Ba", 0.8424, 0.8233, 0.5018], ["Ba", 0.1086, 0.4038, 0.2542], ["Ba", 0.4717, 0.2897, 0.832], ["O", 0.8012, 0.6186, 0.8052], ["Ba", 0.5754, 0.534, 0.5491], ["Ba", 0.6732, 0.6504, 0.7427], ["O", 0.089, 0.4809, 0.5038], ["O", 0.7586, 0.735, 0.5835], ["Ba", 0.305, 0.6978, 0.3311], ["O", 0.1388, 0.0716, 0.6163], ["O", 0.2686, 0.4843, 0.7699], ["O", 0.079, 0.6999, 0.5792], ["Ba", 0.1077, 0.2442, 0.8177], ["Ba", 0.9951, 0.2223, 0.5036], ["O", 0.7228, 0.0135, 0.8911], ["O", 0.9245, 0.4959, 0.8673], ["O", 0.069, 0.037, 0.355], ["Ba", 0.9295, 0.5743, 0.3096], ["Ba", 0.3765, 0.0287, 0.2185], ["Ba", 0.5802, 0.28, 0.3469], ["Ba", 0.2539, 0.9845, 0.3258], ["O", 0.3937, 0.0507, 0.8101], ["Ba", 0.2914, 0.3297, 0.6191], ["O", 0.1014, 0.963, 0.4926], ["O", 0.9478, 0.6554, 0.4669], ["Ba", 0.7947, 0.9269, 0.8246], ["O", 0.3994, 0.087, 0.3924], ["O", 0.1856, 0.7365, 0.8522], ["O", 0.0104, 0.3394, 0.6118], ["O", 0.967, 0.5057, 0.228], ["Ba", 0.713, 0.0584, 0.7194], ["O", 0.8098, 0.7528, 0.3808], ["Ba", 0.1905, 0.8184, 0.5092], ["O", 0.7953, 0.0136, 0.4708], ["Ba", 0.32, 0.7414, 0.7555], ["Ba", 0.4264, 0.4015, 0.2662], ["O", 0.7264, 0.8859, 0.2462], ["O", 0.5748, 0.2134, 0.7513], ["Ba", 0.4114, 0.5798, 0.8477], ["Ba", 0.2171, 0.9058, 0.6404], ["Ba", 0.4991, 0.6124, 0.4001], ["O", 0.8269, 0.4103, 0.3835], ["Ba", 0.9918, 0.7482, 0.7499], ["O", 0.2949, 0.2456, 0.7717], ["O", 0.7226, 0.5472, 0.2504], ["Ta", 0.1407, 0.062, 0.5506], ["O", 0.2734, 0.0151, 0.5578], ["O", 0.316, 0.3768, 0.4304], ["Ba", 0.0699, 0.5481, 0.4201], ["Ba", 0.3138, 0.5245, 0.4898], ["O", 0.7844, 0.5401, 0.7077], ["O", 0.041, 0.4399, 0.3333], ["Ba", 0.0322, 0.8517, 0.407], ["O", 0.5806, 0.8307, 0.3467], ["O", 0.4733, 0.9572, 0.7206], ["O", 0.2427, 0.1877, 0.8741], ["Ba", 0.8056, 0.6218, 0.8835], ["O", 0.3416, 0.5764, 0.2628], ["Ta", 0.4122, 0.0581, 0.7437], ["Ba", 0.7906, 0.4086, 0.7734], ["O", 0.7065, 0.1409, 0.3733], ["O", 0.6442, 0.2428, 0.8697], ["O", 0.1988, 0.31, 0.7014], ["Ba", 0.7201, 0.2141, 0.4574], ["O", 0.3895, 0.5658, 0.5769], ["Ba", 0.8736, 0.9335, 0.6333], ["O", 0.3234, 0.6794, 0.4225], ["Ta", 0.0827, 0.5659, 0.8415], ["Ba", 0.6681, 0.9698, 0.5403], ["O", 0.6111, 0.3405, 0.486], ["Ba", 0.6472, 0.0305, 0.2932], ["O", 0.9075, 0.1704, 0.3188], ["Ta", 0.8743, 0.2879, 0.3528], ["O", 0.5521, 0.481, 0.3406], ["Ba", 0.7287, 0.5391, 0.4278], ["O", 0.1491, 0.4658, 0.8598], ["Ba", 0.4726, 0.9263, 0.4167], ["O", 0.4902, 0.2174, 0.2656], ["Ta", 0.8334, 0.2564, 0.6167], ["O", 0.9659, 0.0207, 0.5509], ["Ba", 0.7095, 0.3255, 0.2238], ["O", 0.1953, 0.2643, 0.2792], ["Ba", 0.1815, 0.5662, 0.594], ["O", 0.9979, 0.83, 0.6714], ["Ba", 0.5349, 0.1912, 0.5569], ["O", 0.7823, 0.3052, 0.2986], ["O", 0.3963, 0.8894, 0.2763], ["O", 0.7605, 0.3609, 0.6062], ["Ba", 0.8136, 0.9834, 0.3887], ["O", 0.8364, 0.2831, 0.682], ["O", 0.5228, 0.0128, 0.4953], ["O", 0.5124, 0.7946, 0.8167], ["O", 0.0097, 0.9686, 0.7854], ["Ba", 0.0094, 0.0504, 0.2749], ["O", 0.9314, 0.8699, 0.8835], ["Ba", 0.3661, 0.2141, 0.458], ["Ba", 0.8513, 0.2399, 0.8781], ["O", 0.6106, 0.6414, 0.4725], ["Ba", 0.9019, 0.491, 0.5305], ["O", 0.7397, 0.0779, 0.6241], ["O", 0.5958, 0.059, 0.1925], ["O", 0.5527, 0.4981, 0.8906], ["O", 0.877, 0.1662, 0.8015], ["O", 0.2192, 0.2284, 0.5315], ["Ba", 0.0758, 0.4236, 0.7063], ["Ba", 0.1584, 0.9534, 0.8395], ["O", 0.4616, 0.4823, 0.6922], ["Ba", 0.5045, 0.9592, 0.8633], ["O", 0.0531, 0.5538, 0.7784], ["Ba", 0.8684, 0.6313, 0.6292], ["O", 0.4896, 0.3387, 0.5983], ["O", 0.1269, 0.9268, 0.2458], ["Ba", 0.4924, 0.6949, 0.6522], ["O", 0.3688, 0.1261, 0.693], ["Ba", 0.6932, 0.7063, 0.3085], ["Ba", 0.5901, 0.3355, 0.6729], ["Ba", 0.1362, 0.0735, 0.7138], ["O", 0.2331, 0.9118, 0.7437], ["Ba", 0.1522, 0.2737, 0.3675], ["O", 0.1256, 0.7501, 0.3541], ["H", 0.7545, 0.9132, 0.2155], ["H", 0.7612, 0.5937, 0.2228], ["H", 0.9947, 0.5691, 0.2046], ["H", 0.0808, 0.8637, 0.223], ["H", 0.9236, 0.9064, 0.9115], ["H", 0.2435, 0.1993, 0.9066], ["H", 0.653, 0.2882, 0.8976], ["H", 0.514, 0.4677, 0.9199]]}, "definitions": "The barrier for holes is the channel's valence edge less the insulator's, and that for electrons is the insulator's conduction edge less the channel's. By our own rule, the glass's valence edge passes over one filled level for every 20 anions, which in oxides usually puts it 0.2 to 0.7 eV under the highest, and with nitrogen can put it further. Its conduction edge passes over up to as many empty levels that are spread over fewer than ten atoms.", "notes_on_the_results": {"why_null": "Most of this design's stacks have no gap, so charge can cross their interfaces and pin the line-up. The mean barriers are left null, as are those of each stack with no gap."}, "run_times": ["r²SCAN and HSE06 on the channel in our DFT code, 2 runs (3 to 12 atoms): 17 to 235 s each on 16 vCPUs (AMD EPYC, Intel Xeon).", "melt, quench and vibrations of the glass with PET-MAD, 6 runs (90 atoms): 777 to 863 s each on 4 vCPUs (Intel Xeon).", "r²SCAN relaxation of the glass in our DFT code, 6 runs (90 atoms): 375 to 624 s each on 16 vCPUs (AMD EPYC).", "levels of the glass in our DFT code, once with HSE06 and twice with dielectric-dependent PBE0, 6 runs (90 atoms): 369 to 792 s each on 16 vCPUs (AMD EPYC, Intel Xeon).", "melt and quench of the film with PET-MAD, 16 runs (135 atoms): 1,082 to 2,100 s each on 4 vCPUs (AMD EPYC, Intel Xeon).", "relaxation of the sheet on the film with PET-MAD and D3, 16 runs (171 atoms): 198 to 643 s each on 4 vCPUs (AMD EPYC, Intel Xeon).", "r²SCAN+rVV10 relaxation of the stack in our DFT code, 16 runs (171 atoms): 162 to 581 s each on 16 vCPUs (AMD EPYC, Intel Xeon)."]}